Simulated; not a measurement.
{"formula": "Fe5Pd6Au", "space_group": "Immm", "property": "Mössbauer parameters", "of": {"nucleus": "197Au"}, "method": {"name": "r²SCAN", "program": "dft", "known_error": "Those of linear gold(I) were 11 to 38% too small, and those of square-planar gold(III) up to 1.9 mm/s off, most of all where the measured one is near zero. These runs use the DFT code's usual PAW data, as the ground state did."}, "notes": ["The hyperfine field rests on the calculated magnetic order, leaves out its orbital and dipolar parts, which can be as large, and isn't given as a value. It has hardly been tested at this nucleus, and may be several times off.", "Spin–orbit coupling is left out, which can move the gradients at and beside Au. In our tests it moved some heavy elements' by next to nothing, and Bi's in Bi₂Se₃ by over half.", "The gradients are those of the magnetic state, whose order, uneven filling of the orbitals or slight distortion can give a site a gradient or an asymmetry that the structure's symmetry forbids.", "The line was fitted to shifts from −1.47 to +2.45 mm/s, so one outside that range may be further off.", "The remaining notes are on the crystal's structure and ground state.", "r²SCAN puts the magnetic metals Cr, Fe and Co too low in energy beside many of their compounds, so one that has been made can seem unstable, most of all where that element is among its competing phases.", "r²SCAN can give a metal moments that are too large, or that the real one lacks, and can choose the wrong order."], "values": {"sites": {"Au": {"isomer_shift_mm_per_s": null, "quadrupole_splitting_mm_per_s": 0.67, "Vzz_1e21_V_per_m2": 5.79, "asymmetry": 0.77, "Vzz_axis": "along a", "contact_hyperfine_field_T": null}}}, "structure": {"cell": {"a": 3.863, "b": 7.525, "c": 11.703}, "sites": [["Fe", "2a", 0, 0, 0], ["Fe", "4i", 0, 0, 0.3293], ["Fe", "4j", 0.5, 0, 0.1731], ["Pd", "4h", 0, 0.2679, 0.5], ["Pd", "8l", 0, 0.243, 0.1684], ["Au", "2d", 0.5, 0, 0.5]], "relaxed_in": "r²SCAN", "starting_structure": "a calculated one from the Alexandria database"}, "ground_state": {"method": "r²SCAN", "program": "dft", "energy_above_hull_meV_per_atom": 17, "magnetic_order": "ferromagnetic"}, "notes_on_the_results": {"notes": ["The parameters are for atoms at rest. Velocities are for the γ ray of 77.3 keV. The splitting has the sign of eQVzz, for the ground level's tabulated quadrupole moment Q of +547 mb (Stone, IAEA, INDC(NDS)-0833, 2021).", "At Au the isomer shift comes out as +2.49 mm/s.", "At Au the calculation gives a contact hyperfine field of −62.4 T, counted as positive along the crystal's net spin moment.", "By Löwdin's projections in the DFT code, Au's d orbitals hold 9.69 electrons, and dxy + dx²−y² − (dxz + dyz)/2 − dz² is −0.01, with z along the axis of Vzz. These counts move charge from anions to cations, so they compare only between sites with like neighbours, and to about 0.03 electron. A positive imbalance makes Vzz more positive, but uneven p orbitals, which aren't counted, often outweigh it.", "The isomer shift is against a source in Pt, from the density at the nucleus by a straight line that is fitted to the measured shifts of 12 sites. It misses those by nearly a fifth of their range, so the shift isn't given as a value."]}, "run_times": {"this_property": ["r²SCAN single point with electric field gradients (12 atoms, 1,080 k-points, spin-polarised): 84 s on 16 vCPUs (Intel Xeon).", "r²SCAN single point with electric field gradients on a coarser k-mesh as a check (12 atoms, 540 k-points, spin-polarised): 1.8 min on 16 vCPUs (Intel Xeon).", "r²SCAN single point (12 atoms, 540 k-points, spin-polarised): 60 s on 16 vCPUs (AMD EPYC).", "Together these used 67 vCPU-minutes."]}}